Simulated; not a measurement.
{"material": "monolayer SnSe₂ on Hf(0001)", "family": "contacts to monolayer semiconductors", "design": {"channel": "SnSe2", "contact": "Hf", "face": null}, "system": "monolayer SnSe₂ on Hf(0001)", "channel": "SnSe₂", "contact": "Hf", "contact_structure": "hcp", "contact_face": "(0001)", "method": "One unstrained sheet on a slab of the contact, relaxed in r²SCAN+rVV10 by our DFT code, with 0.1 eV of Gaussian smearing, from a structure that the learned potential PET-MAD had chosen and relaxed. The free sheet's HSE06 band edges, with spin–orbit shifts from r²SCAN in VASP, are placed by the electrostatic potential at the sheet's innermost atoms. The values are the cells' weighted mean.", "check_against_measurements": {"summary": "Against published spectra of 18 monolayers on clean conductors (such as those of Bruix et al.), hole barriers were 0.20 eV off (root mean square, and 0.64 at worst), and the change from one channel to another 0.13 eV off, while three monolayer transistors' electron barriers (Xing et al. and Liu et al.) were 0.16 to 0.63 eV under the calculated ones. The change from one contact to another is much less sure: in those spectra it was 0.23 eV off, no better than predicting no change (0.20), and in devices, mostly of thicker flakes that were calculated as one sheet, it was 0.34 eV off against 0.42, a gain that rests on one laboratory's series, with only 5 of 14 large calculated changes measured at half their size or more. One more measured contact gave no result, as its relaxation didn't settle. A later comparison, with one spectrum each of MoSSe, WSSe, PtTe₂, phosphorene, arsenene and PbI₂ (such as that of Sakano et al.), was worse: their hole barriers were 0.38 eV off (0.73 for phosphorene), and a change of channel 0.41 eV, against 0.73 for predicting none. Beyond those, only the dichalcogenides of Mo and W, PtSe₂, InSe and GaSe were compared. The other properties, the metallic compounds and most of the other contacts weren't.", "properties": {"electron barrier": {"bar": "missed, with an error of 0.23 eV in a change of contact in spectra, against 0.20 for predicting no change, though it met the bar in devices and, over all the spectra, for a change of channel", "least_change_taken_as_resolved": "0.45 eV"}, "hole barrier": {"bar": "missed, with an error of 0.23 eV in a change of contact in spectra, against 0.20 for predicting no change, though it met the bar in devices and, over all the spectra, for a change of channel", "least_change_taken_as_resolved": "0.45 eV"}}, "failed": {"a barrier's change between two contacts, against spectra": "an error in a change of 0.23 eV, against a bar of 0.40 and 0.20 for predicting no change, though it beat that against devices"}}, "limits": "This is an ideal, clean and static contact to an undoped sheet, unlike a metal that is evaporated straight onto one. The free sheet's edges are moved rigidly, which leaves out the contact's screening of the gap and the mixing of their states. Barriers read from transistors can be far lower. Only pure Fe, Co and Ni have spin, and no charge density wave is looked for, though a contact's free top layer can relax into one. The sheet can shift one thin slab's work function by up to about 0.3 eV.", "caution": "Some of these results are doubtful; see the notes after them.", "definitions": "The electron barrier is the sheet's conduction edge less the Fermi level, and the hole barrier the Fermi level less its valence edge. The spacing is between the two facing planes of atoms. The work of separation parts the two without letting either relax.", "free_sheet": {"structure": "1T", "lattice_A": [3.816, 3.816], "ionisation_energy_eV": 6.482, "electron_affinity_eV": 5.047}, "values": {"electron_barrier_eV": 0.742, "hole_barrier_eV": 0.693, "work_function_of_slab_underside_eV": 4.572, "vacuum_level_change_on_adding_sheet_eV": 1.179, "rigid_work_of_separation_J_per_m2": 6.664, "spacing_between_outer_planes_A": 1.915}, "cells": [{"contact_thickness": "4 planes", "contact_strains": [-0.0032, -0.0032], "area_A2": 113.51, "weight": 0.5, "values": {"electron_barrier_eV": 0.774, "hole_barrier_eV": 0.661, "work_function_of_slab_underside_eV": 4.569, "vacuum_level_change_on_adding_sheet_eV": 1.215, "rigid_work_of_separation_J_per_m2": 6.663, "spacing_between_outer_planes_A": 1.916}, "largest_force_eV_per_A": 0.017, "structure_from_learned_potential": {"cell_A": [[11.449, 0.0, 0.0], [-5.724, 9.915, 0.0], [0.0, 0.0, 28.371]], "symbols": ["Sn", "Se", "Se", "Sn", "Se", "Se", "Sn", "Se", "Se", "Sn", "Se", "Se", "Sn", "Se", "Se", "Sn", "Se", "Se", "Sn", "Se", "Se", "Sn", "Se", "Se", "Sn", "Se", "Se", "Hf", "Hf", "Hf", "Hf", "Hf", "Hf", "Hf", "Hf", "Hf", "Hf", "Hf", "Hf", "Hf", "Hf", "Hf", "Hf", "Hf", "Hf", "Hf", "Hf", "Hf", "Hf", "Hf", "Hf", "Hf", "Hf", "Hf", "Hf", "Hf", "Hf", "Hf", "Hf", "Hf", "Hf", "Hf", "Hf", "Hf", "Hf", "Hf", "Hf", "Hf", "Hf", "Hf", "Hf", "Hf", "Hf", "Hf", "Hf", "Hf", "Hf", "Hf", "Hf"], "positions_A": [[0.539, -0.112, 19.673], [0.6, 2.074, 21.262], [1.842, 1.413, 16.401], [-1.238, 3.056, 19.528], [-1.332, 5.357, 20.918], [0.728, 4.662, 16.518], [-3.372, 6.418, 19.522], [-3.264, 8.598, 21.116], [-1.763, 7.46, 16.516], [4.389, -0.081, 19.71], [4.39, 2.049, 21.371], [6.239, 0.118, 16.4], [2.541, 3.11, 19.718], [2.438, 5.407, 21.111], [5.144, 4.583, 16.401], [0.606, 6.584, 19.512], [0.537, 8.671, 21.245], [2.846, 7.36, 16.392], [8.192, -0.202, 19.67], [8.272, 2.059, 21.126], [9.798, 0.725, 16.39], [6.24, 3.117, 19.722], [6.307, 5.319, 21.261], [8.505, 3.897, 16.514], [4.449, 6.465, 19.671], [4.389, 8.658, 21.239], [6.295, 7.942, 16.393], [0.092, -0.034, 14.597], [3.232, 0.686, 14.447], [0.851, 2.995, 14.501], [-1.319, 5.341, 15.035], [-3.468, 7.567, 14.465], [6.161, 1.688, 14.446], [3.832, 3.724, 14.446], [1.686, 6.087, 14.465], [-0.366, 8.384, 14.5], [9.275, 2.368, 14.464], [7.014, 4.64, 14.5], [4.772, 6.81, 14.597], [2.634, 9.248, 14.597], [-0.44, 1.78, 12.037], [2.642, 2.542, 12.037], [0.44, 4.83, 12.037], [-1.761, 7.118, 12.037], [-3.963, 9.406, 12.037], [5.724, 3.305, 12.037], [3.523, 5.593, 12.037], [1.321, 7.881, 12.037], [4.844, 0.254, 12.037], [8.807, 4.068, 12.037], [6.605, 6.356, 12.037], [4.403, 8.644, 12.037], [7.926, 1.017, 12.037], [0.0, 0.0, 9.426], [3.082, 0.763, 9.426], [0.881, 3.051, 9.426], [-1.321, 5.339, 9.426], [-3.523, 7.627, 9.426], [6.165, 1.525, 9.426], [3.963, 3.813, 9.426], [1.761, 6.101, 9.426], [-0.44, 8.389, 9.426], [9.247, 2.288, 9.426], [7.045, 4.576, 9.426], [4.844, 6.864, 9.426], [2.642, 9.152, 9.426], [-0.44, 1.78, 7.0], [2.642, 2.542, 7.0], [0.44, 4.83, 7.0], [-1.761, 7.118, 7.0], [-3.963, 9.406, 7.0], [5.724, 3.305, 7.0], [3.523, 5.593, 7.0], [1.321, 7.881, 7.0], [4.844, 0.254, 7.0], [8.807, 4.068, 7.0], [6.605, 6.356, 7.0], [4.403, 8.644, 7.0], [7.926, 1.017, 7.0]]}, "structure_after_dft": {"cell_A": [[11.449, 0.0, 0.0], [-5.724, 9.915, 0.0], [0.0, 0.0, 28.371]], "symbols": ["Sn", "Se", "Se", "Sn", "Se", "Se", "Sn", "Se", "Se", "Sn", "Se", "Se", "Sn", "Se", "Se", "Sn", "Se", "Se", "Sn", "Se", "Se", "Sn", "Se", "Se", "Sn", "Se", "Se", "Hf", "Hf", "Hf", "Hf", "Hf", "Hf", "Hf", "Hf", "Hf", "Hf", "Hf", "Hf", "Hf", "Hf", "Hf", "Hf", "Hf", "Hf", "Hf", "Hf", "Hf", "Hf", "Hf", "Hf", "Hf", "Hf", "Hf", "Hf", "Hf", "Hf", "Hf", "Hf", "Hf", "Hf", "Hf", "Hf", "Hf", "Hf", "Hf", "Hf", "Hf", "Hf", "Hf", "Hf", "Hf", "Hf", "Hf", "Hf", "Hf", "Hf", "Hf", "Hf"], "positions_A": [[0.536, -0.15, 19.664], [0.639, 2.076, 21.198], [1.828, 1.439, 16.422], [-1.25, 3.069, 19.539], [-1.328, 5.349, 20.974], [0.646, 4.69, 16.452], [-3.342, 6.417, 19.536], [-3.259, 8.592, 21.141], [-1.742, 7.367, 16.453], [4.348, -0.142, 19.616], [4.395, 2.042, 21.204], [6.206, 0.102, 16.422], [2.526, 3.177, 19.618], [2.446, 5.398, 21.143], [5.174, 4.565, 16.422], [0.606, 6.555, 19.534], [0.52, 8.687, 21.194], [2.873, 7.324, 16.413], [8.225, -0.2, 19.665], [8.276, 2.053, 21.147], [9.749, 0.715, 16.413], [6.314, 3.095, 19.621], [6.304, 5.28, 21.199], [8.581, 3.962, 16.453], [4.426, 6.481, 19.666], [4.395, 8.653, 21.275], [6.312, 7.981, 16.414], [0.052, -0.02, 14.592], [3.196, 0.711, 14.439], [0.869, 2.998, 14.498], [-1.32, 5.339, 14.635], [-3.471, 7.59, 14.485], [6.152, 1.65, 14.438], [3.861, 3.741, 14.439], [1.703, 6.076, 14.485], [-0.389, 8.406, 14.498], [9.252, 2.352, 14.485], [7.005, 4.612, 14.498], [4.8, 6.83, 14.593], [2.633, 9.208, 14.593], [-0.44, 1.78, 12.052], [2.642, 2.542, 12.052], [0.44, 4.83, 12.052], [-1.761, 7.118, 12.052], [-3.963, 9.406, 12.052], [5.724, 3.305, 12.052], [3.523, 5.593, 12.052], [1.321, 7.881, 12.052], [4.844, 0.254, 12.052], [8.807, 4.068, 12.052], [6.605, 6.356, 12.052], [4.403, 8.644, 12.052], [7.926, 1.017, 12.052], [0.0, 0.0, 9.419], [3.082, 0.763, 9.419], [0.881, 3.051, 9.419], [-1.321, 5.339, 9.419], [-3.523, 7.627, 9.419], [6.165, 1.525, 9.419], [3.963, 3.813, 9.419], [1.761, 6.101, 9.419], [-0.44, 8.389, 9.419], [9.247, 2.288, 9.419], [7.045, 4.576, 9.419], [4.844, 6.864, 9.419], [2.642, 9.152, 9.419], [-0.44, 1.78, 7.059], [2.642, 2.542, 7.059], [0.44, 4.83, 7.059], [-1.761, 7.118, 7.059], [-3.963, 9.406, 7.059], [5.724, 3.305, 7.059], [3.523, 5.593, 7.059], [1.321, 7.881, 7.059], [4.844, 0.254, 7.059], [8.807, 4.068, 7.059], [6.605, 6.356, 7.059], [4.403, 8.644, 7.059], [7.926, 1.017, 7.059]]}}, {"contact_thickness": "5 planes", "contact_strains": [-0.0032, -0.0032], "area_A2": 113.51, "weight": 0.5, "values": {"electron_barrier_eV": 0.711, "hole_barrier_eV": 0.724, "work_function_of_slab_underside_eV": 4.575, "vacuum_level_change_on_adding_sheet_eV": 1.143, "rigid_work_of_separation_J_per_m2": 6.664, "spacing_between_outer_planes_A": 1.914}, "largest_force_eV_per_A": 0.025, "structure_from_learned_potential": {"cell_A": [[11.449, 0.0, 0.0], [-5.724, 9.915, 0.0], [0.0, 0.0, 30.912]], "symbols": ["Sn", "Se", "Se", "Sn", "Se", "Se", "Sn", "Se", "Se", "Sn", "Se", "Se", "Sn", "Se", "Se", "Sn", "Se", "Se", "Sn", "Se", "Se", "Sn", "Se", "Se", "Sn", "Se", "Se", "Hf", "Hf", "Hf", "Hf", "Hf", "Hf", "Hf", "Hf", "Hf", "Hf", "Hf", "Hf", "Hf", "Hf", "Hf", "Hf", "Hf", "Hf", "Hf", "Hf", "Hf", "Hf", "Hf", "Hf", "Hf", "Hf", "Hf", "Hf", "Hf", "Hf", "Hf", "Hf", "Hf", "Hf", "Hf", "Hf", "Hf", "Hf", "Hf", "Hf", "Hf", "Hf", "Hf", "Hf", "Hf", "Hf", "Hf", "Hf", "Hf", "Hf", "Hf", "Hf", "Hf", "Hf", "Hf", "Hf", "Hf", "Hf", "Hf", "Hf", "Hf", "Hf", "Hf", "Hf", "Hf"], "positions_A": [[0.549, 9.151, 22.052], [0.453, 11.442, 23.461], [2.499, 10.762, 19.059], [-1.583, 12.51, 22.067], [-1.481, 14.686, 23.668], [-0.001, 13.571, 19.053], [-3.392, 15.888, 22.206], [-3.338, 18.08, 23.785], [-2.118, 17.424, 18.94], [4.335, 9.205, 22.255], [4.227, 11.495, 23.661], [6.905, 10.678, 18.935], [2.395, 12.679, 22.07], [2.328, 14.76, 23.81], [4.608, 13.463, 18.927], [0.457, 15.912, 22.266], [0.453, 18.052, 23.912], [2.274, 16.141, 18.934], [8.021, 9.205, 22.253], [8.091, 11.406, 23.796], [10.267, 10.0, 19.053], [6.23, 12.553, 22.21], [6.179, 14.751, 23.772], [8.059, 14.038, 18.928], [4.247, 15.793, 22.211], [4.336, 18.064, 23.648], [5.838, 16.741, 18.927], [-0.136, -0.09, 16.98], [3.053, 0.829, 17.036], [0.808, 2.996, 17.131], [-1.329, 5.436, 17.133], [-3.527, 7.793, 16.979], [6.171, 1.529, 17.591], [4.02, 3.751, 16.999], [1.855, 6.064, 17.133], [-0.41, 8.471, 17.0], [9.17, 2.274, 17.0], [7.122, 4.572, 17.035], [4.995, 6.786, 16.984], [2.61, 9.093, 17.04], [-0.44, 1.78, 14.563], [2.642, 2.542, 14.563], [0.44, 4.83, 14.563], [-1.761, 7.118, 14.563], [-3.963, 9.406, 14.563], [5.724, 3.305, 14.563], [3.523, 5.593, 14.563], [1.321, 7.881, 14.563], [4.844, 0.254, 14.563], [8.807, 4.068, 14.563], [6.605, 6.356, 14.563], [4.403, 8.644, 14.563], [7.926, 1.017, 14.563], [0.0, 0.0, 12.008], [3.082, 0.763, 12.008], [0.881, 3.051, 12.008], [-1.321, 5.339, 12.008], [-3.523, 7.627, 12.008], [6.165, 1.525, 12.008], [3.963, 3.813, 12.008], [1.761, 6.101, 12.008], [-0.44, 8.389, 12.008], [9.247, 2.288, 12.008], [7.045, 4.576, 12.008], [4.844, 6.864, 12.008], [2.642, 9.152, 12.008], [-0.44, 1.78, 9.431], [2.642, 2.542, 9.431], [0.44, 4.83, 9.431], [-1.761, 7.118, 9.431], [-3.963, 9.406, 9.431], [5.724, 3.305, 9.431], [3.523, 5.593, 9.431], [1.321, 7.881, 9.431], [4.844, 0.254, 9.431], [8.807, 4.068, 9.431], [6.605, 6.356, 9.431], [4.403, 8.644, 9.431], [7.926, 1.017, 9.431], [0.0, 0.0, 7.0], [3.082, 0.763, 7.0], [0.881, 3.051, 7.0], [-1.321, 5.339, 7.0], [-3.523, 7.627, 7.0], [6.165, 1.525, 7.0], [3.963, 3.813, 7.0], [1.761, 6.101, 7.0], [-0.44, 8.389, 7.0], [9.247, 2.288, 7.0], [7.045, 4.576, 7.0], [4.844, 6.864, 7.0], [2.642, 9.152, 7.0]]}, "structure_after_dft": {"cell_A": [[11.449, 0.0, 0.0], [-5.724, 9.915, 0.0], [0.0, 0.0, 30.912]], "symbols": ["Sn", "Se", "Se", "Sn", "Se", "Se", "Sn", "Se", "Se", "Sn", "Se", "Se", "Sn", "Se", "Se", "Sn", "Se", "Se", "Sn", "Se", "Se", "Sn", "Se", "Se", "Sn", "Se", "Se", "Hf", "Hf", "Hf", "Hf", "Hf", "Hf", "Hf", "Hf", "Hf", "Hf", "Hf", "Hf", "Hf", "Hf", "Hf", "Hf", "Hf", "Hf", "Hf", "Hf", "Hf", "Hf", "Hf", "Hf", "Hf", "Hf", "Hf", "Hf", "Hf", "Hf", "Hf", "Hf", "Hf", "Hf", "Hf", "Hf", "Hf", "Hf", "Hf", "Hf", "Hf", "Hf", "Hf", "Hf", "Hf", "Hf", "Hf", "Hf", "Hf", "Hf", "Hf", "Hf", "Hf", "Hf", "Hf", "Hf", "Hf", "Hf", "Hf", "Hf", "Hf", "Hf", "Hf", "Hf", "Hf"], "positions_A": [[0.531, 9.155, 22.009], [0.448, 11.441, 23.43], [2.406, 10.786, 18.988], [-1.574, 12.514, 22.011], [-1.487, 14.681, 23.627], [0.026, 13.468, 18.989], [-3.419, 15.855, 22.158], [-3.304, 18.091, 23.677], [-2.136, 17.45, 18.958], [4.316, 9.271, 22.106], [4.22, 11.497, 23.624], [6.934, 10.666, 18.958], [2.387, 12.657, 22.009], [2.29, 14.782, 23.678], [4.633, 13.426, 18.947], [0.392, 15.876, 22.108], [0.448, 18.052, 23.71], [2.252, 16.119, 18.958], [8.083, 9.176, 22.106], [8.082, 11.365, 23.677], [10.342, 10.068, 18.989], [6.205, 12.585, 22.157], [6.172, 14.746, 23.782], [8.074, 14.076, 18.947], [4.283, 15.799, 22.157], [4.334, 18.061, 23.623], [5.79, 16.733, 18.947], [-0.101, -0.072, 16.975], [3.04, 0.794, 17.032], [0.838, 3.013, 17.133], [-1.33, 5.396, 17.133], [-3.535, 7.75, 16.975], [6.166, 1.526, 17.172], [4.018, 3.779, 17.023], [1.816, 6.082, 17.133], [-0.438, 8.454, 17.022], [9.19, 2.259, 17.022], [7.095, 4.599, 17.031], [4.957, 6.813, 16.975], [2.636, 9.099, 17.031], [-0.44, 1.78, 14.563], [2.642, 2.542, 14.563], [0.44, 4.83, 14.563], [-1.761, 7.118, 14.563], [-3.963, 9.406, 14.563], [5.724, 3.305, 14.563], [3.523, 5.593, 14.563], [1.321, 7.881, 14.563], [4.844, 0.254, 14.563], [8.807, 4.068, 14.563], [6.605, 6.356, 14.563], [4.403, 8.644, 14.563], [7.926, 1.017, 14.563], [0.0, 0.0, 12.041], [3.082, 0.763, 12.041], [0.881, 3.051, 12.041], [-1.321, 5.339, 12.041], [-3.523, 7.627, 12.041], [6.165, 1.525, 12.041], [3.963, 3.813, 12.041], [1.761, 6.101, 12.041], [-0.44, 8.389, 12.041], [9.247, 2.288, 12.041], [7.045, 4.576, 12.041], [4.844, 6.864, 12.041], [2.642, 9.152, 12.041], [-0.44, 1.78, 9.458], [2.642, 2.542, 9.458], [0.44, 4.83, 9.458], [-1.761, 7.118, 9.458], [-3.963, 9.406, 9.458], [5.724, 3.305, 9.458], [3.523, 5.593, 9.458], [1.321, 7.881, 9.458], [4.844, 0.254, 9.458], [8.807, 4.068, 9.458], [6.605, 6.356, 9.458], [4.403, 8.644, 9.458], [7.926, 1.017, 9.458], [0.0, 0.0, 7.088], [3.082, 0.763, 7.088], [0.881, 3.051, 7.088], [-1.321, 5.339, 7.088], [-3.523, 7.627, 7.088], [6.165, 1.525, 7.088], [3.963, 3.813, 7.088], [1.761, 6.101, 7.088], [-0.44, 8.389, 7.088], [9.247, 2.288, 7.088], [7.045, 4.576, 7.088], [4.844, 6.864, 7.088], [2.642, 9.152, 7.088]]}}], "notes_on_the_results": {"notes": ["a bond in the sheet has changed by over 10%, so the barriers only say where the free sheet's edges would lie"]}, "run_times": ["starting structure from the learned potential PET-MAD, 2 runs (79 to 92 atoms): 84 to 88 s each on 16 vCPUs (AMD EPYC).", "r²SCAN+rVV10 relaxation in our DFT code, 2 runs (79 to 92 atoms): 1,658 to 5,625 s each on 16 vCPUs (AMD EPYC, Intel Xeon).", "r²SCAN+rVV10 single point in our DFT code, 2 runs (79 to 92 atoms): 210 to 305 s each on 60 vCPUs (AMD EPYC).", "r²SCAN+rVV10 single points on the whole and its two parts in our DFT code, 2 runs (79 to 92 atoms): 457 to 966 s each on 16 vCPUs (AMD EPYC, Intel Xeon)."]}